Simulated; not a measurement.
{"formula": "LaAu2InGa", "space_group": "P4/nmm", "property": "relaxed structure and formation energy", "method": {"name": "r²SCAN", "program": "our DFT code", "known_error": "On alloys and other crystals with few anions or none in our tests, it missed measured formation enthalpies by 0.05 eV per atom and volumes by 1.5% on average. Its competing phases and elements may have used any of our builds. Put on one zero, their energies agreed within 0.13 meV per atom in nine of ten, but about one magnetic run in fifty ended in another state."}, "notes": ["A learned potential took the relaxation's first steps, and DFT finished it. No distortion of lower symmetry was looked for, except any that an order of spins or orbitals brings, so the crystal may be unstable against one.", "The values with spin–orbit coupling rest on a further run, with no atom moved. All the others leave it out. In our tests on six compounds, our DFT code and VASP differed by 0.01 eV per atom on average in the coupling's effect on the formation energy.", "The hull is built from a list of measured and predicted phases of these elements, in the same method. Most of those were relaxed by a learned potential and then loosely by DFT, which in a few left the potential's cell as it was.", "In our tests the cohesive energies of 22 transition metals missed by 0.4 eV per atom on average, and a compound carries its elements' errors in proportion.", "The states at the Fermi level are averaged over about 0.1 eV.", "A label such as Au1 counts that element's sites, in the structure's order.", "The formation energy is relative to double hcp La, fcc Au, tetragonal In and α-Ga.", "Our list of phases has no other structure of this formula, so none was compared."], "values": {"formation_energy_eV_per_atom": -0.691, "energy_above_hull_meV_per_atom": 39, "cohesive_energy_eV_per_atom": 3.89, "band_gap_eV": 0.0, "states_at_fermi_level_per_eV_per_atom": 0.56, "unenhanced_sommerfeld_coefficient_mJ_per_K2_per_mol_of_atoms": 1.32, "density_g_per_cm3": 10.54, "volume_Å3_per_atom": 22.6, "magnetic_order": "none", "formation_energy_with_spin_orbit_eV_per_atom": -0.712, "band_gap_with_spin_orbit_eV": 0.0, "states_at_fermi_level_with_spin_orbit_per_eV_per_atom": 0.54, "dimensions_of_bonding": 3, "is_polar": false, "nearest_neighbours_Å": {"Au–Ga": 2.59, "Au–In": 2.67, "La–Ga": 3.42}, "neighbours": {"La": "4 Ga at 3.42 Å, 9 Au (4 at 3.50, 4 at 3.65 and 1 at 3.74 Å) and 4 In at 3.52 Å", "Au1": "4 In at 2.73 Å, 4 Au at 3.24 Å and 4 La at 3.65 Å [distorted cuboctahedron]", "Au2": "4 Ga at 2.59 Å, 1 In at 2.67 Å and 4 La at 3.50 Å", "In": "5 Au (1 at 2.67 and 4 at 2.73 Å) and 4 La at 3.52 Å", "Ga": "4 Au at 2.59 Å, 4 Ga at 3.24 Å and 4 La at 3.42 Å"}, "lowest_mixture_of_other_formulas": [{"formula": "LaAu2Ga2", "space_group": "P4/nmm", "share_of_atoms": 0.5, "formation_energy_eV_per_atom": -0.76, "structure_is_from": "Alexandria"}, {"formula": "LaAu2In2", "space_group": "I4/mmm", "share_of_atoms": 0.5, "formation_energy_eV_per_atom": -0.7, "structure_is_from": "Alexandria"}], "energy_above_that_mixture_meV_per_atom": 39}, "structure": {"origin_choice": 2, "cell": {"a": 4.587, "c": 10.743}, "sites": [["La", "2c", 0.25, 0.25, 0.2644], ["Au", "2a", 0.75, 0.25, 0], ["Au", "2c", 0.25, 0.25, 0.6129], ["In", "2c", 0.25, 0.25, 0.8617], ["Ga", "2b", 0.75, 0.25, 0.5]], "relaxed_in": "r²SCAN", "before_relaxation": {"source": "a calculated one from the Open Quantum Materials Database", "space_group": "P4/nmm", "origin_choice": 2, "cell": {"a": 4.627, "c": 10.823}, "sites": [["La", "2c", 0.25, 0.25, 0.2609], ["Au", "2a", 0.75, 0.25, 0], ["Au", "2c", 0.25, 0.25, 0.6131], ["In", "2c", 0.25, 0.25, 0.8607], ["Ga", "2b", 0.75, 0.25, 0.5]]}}, "notes_on_the_results": {"notes": ["No lower state came from starting with parallel or opposed spins."]}, "run_times": {"relaxation_and_ground_state": ["The learned potential PET-MAD, first guess at the structure, which DFT may not use (10 atoms): 17 s on 4 vCPUs (AMD EPYC).", "Our DFT code, r²SCAN single point, 9 runs: from 12 s (10 atoms, 144 k-points, light settings) to 38 s (20 atoms, 72 k-points, spin-polarised, light settings) on 4 vCPUs (AMD EPYC), summing to 3.4 min.", "Our DFT code, r²SCAN single point, 2 runs (20 atoms, 72 k-points, spin-polarised, light settings): 15 to 25 s each on 16 vCPUs (AMD EPYC).", "Our DFT code, r²SCAN relaxation (10 atoms, 192 k-points, 5 steps): 11 s on 16 vCPUs (AMD EPYC).", "Our DFT code, r²SCAN single point with band energies (10 atoms, 196 k-points, bands at 121 k-points): 10 s on 16 vCPUs (AMD EPYC).", "Our DFT code, r²SCAN single point with density of states (10 atoms, 147 k-points, 1,176-point k-mesh for the density of states): 10 s on 16 vCPUs (AMD EPYC).", "Our DFT code, r²SCAN+SOC single point with density of states (10 atoms, 147 k-points, 1,176-point k-mesh for the density of states): 33 s on 16 vCPUs (AMD EPYC).", "Together these used 42 vCPU-minutes."]}}